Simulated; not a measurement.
{"formula": "Ba3Cu4P4", "space_group": "P-3m1", "property": "relaxed structure and formation energy", "method": {"name": "r²SCAN", "program": "dft", "known_error": "On compounds other than oxides and halides in our tests, it missed measured formation enthalpies by 0.06 eV per atom and volumes by 1.6% on average. Its competing phases and elements may have used any of our builds. Put on one zero, their energies agreed within 0.13 meV per atom in nine of ten, but about one magnetic run in fifty ended in another state."}, "notes": ["A learned potential took the relaxation's first steps, and DFT finished it. No distortion of lower symmetry was looked for, except any that an order of spins or orbitals brings, so the crystal may be unstable against one.", "The hull is built from a list of measured and predicted phases of these elements, in the same method. Most of those were relaxed by a learned potential and then loosely by DFT, which in a few left the potential's cell as it was.", "In our tests the cohesive energies of 22 transition metals missed by 0.4 eV per atom on average, and a compound carries its elements' errors in proportion.", "The states at the Fermi level are averaged over about 0.1 eV.", "A label such as Ba1 counts that element's sites, in the structure's order.", "The formation energy is relative to bcc Ba, fcc Cu and black P (measured enthalpies usually start from red P or else from white P, which lies higher).", "Our list of phases has no other structure of this formula, so none was compared."], "values": {"formation_energy_eV_per_atom": -0.707, "energy_above_hull_meV_per_atom": 78, "cohesive_energy_eV_per_atom": 3.91, "band_gap_eV": 0.0, "states_at_fermi_level_per_eV_per_atom": 0.45, "unenhanced_sommerfeld_coefficient_mJ_per_K2_per_mol_of_atoms": 1.05, "density_g_per_cm3": 5.44, "volume_Å3_per_atom": 21.91, "magnetic_order": "none", "dimensions_of_bonding": 3, "is_polar": false, "nearest_neighbours_Å": {"Cu–P": 2.28, "Ba–P": 3.17}, "neighbours": {"Ba1": "6 P at 3.32 Å [BaP₆ octahedron, angles 76 to 104°]", "Ba2": "6 P (3 at 3.17 and 3 at 3.40 Å) and 3 Cu at 3.37 Å [BaP₆ octahedron, angles 74 to 103°]", "Cu1": "3 P at 2.36 Å [CuP₃ trigonal plane]", "Cu2": "4 P (1 at 2.28 and 3 at 2.43 Å) and 3 Cu at 2.90 Å [CuP₄, with angles of 104 and 114°]", "P1": "4 Cu (1 at 2.28 and 3 at 2.43 Å) and 3 Ba at 3.17 Å", "P2": "3 Cu at 2.36 Å and 6 Ba (3 at 3.32 and 3 at 3.40 Å)"}, "shortest_distances_of_other_pairs_Å": {"Ba–Cu": 3.35}, "lowest_mixture_of_other_formulas": [{"formula": "BaCuP", "space_group": "P6_3/mmc", "share_of_atoms": 0.545, "formation_energy_eV_per_atom": -0.886, "structure_is_from": "the Materials Project"}, {"formula": "Ba2Cu3P4", "space_group": "Ibam", "share_of_atoms": 0.327, "formation_energy_eV_per_atom": -0.73, "structure_is_from": "the Materials Project"}, {"formula": "BaCu4P2", "space_group": "Cmmm", "share_of_atoms": 0.127, "formation_energy_eV_per_atom": -0.491, "structure_is_from": "OQMD"}], "energy_above_that_mixture_meV_per_atom": 78}, "structure": {"cell": {"a": 4.085, "c": 16.678}, "sites": [["Ba", "1a", 0, 0, 0], ["Ba", "2c", 0, 0, 0.2869], ["Cu", "2d", "1/3", "2/3", 0.1424], ["Cu", "2d", "1/3", "2/3", 0.5508], ["P", "2d", "1/3", "2/3", 0.4142], ["P", "2d", "1/3", "2/3", 0.8597]], "relaxed_in": "r²SCAN", "before_relaxation": {"source": "a calculated one from the Open Quantum Materials Database", "space_group": "P-3m1", "cell": {"a": 4.122, "c": 16.661}, "sites": [["Ba", "1a", 0, 0, 0], ["Ba", "2c", 0, 0, 0.2868], ["Cu", "2d", "1/3", "2/3", 0.1421], ["Cu", "2d", "1/3", "2/3", 0.5516], ["P", "2d", "1/3", "2/3", 0.4136], ["P", "2d", "1/3", "2/3", 0.8599]]}}, "notes_on_the_results": {"notes": ["Through its 6 P, Ba1 shares faces with 2 Ba, edges with 6 Ba and 6 Cu, and corners with 12 Ba (Ba–P–Ba 139°) and 6 Cu. Through its 6 P, Ba2 shares a face with 1 Ba, edges with 6 Ba and 6 Cu, and corners with 6 Ba (Ba–P–Ba 139°) and 9 Cu. Through its 3 P, Cu1 shares edges with 6 Ba, and corners with 6 Ba and 6 Cu (Cu–P–Cu 120°). Through its 4 P, Cu2 shares edges with 3 Ba and 3 Cu, and corners with 6 Ba and 6 Cu (Cu–P–Cu 114°).", "No lower state came from starting with parallel or opposed spins."]}, "run_times": {"relaxation_and_ground_state": ["The learned potential PET-MAD, first guess at the structure, which DFT may not use (11 atoms): 10 s on 4 vCPUs (AMD EPYC).", "r²SCAN single point, 9 runs (11 atoms): from 7 s (300 k-points, light settings) to 35 s (225 k-points, spin-polarised, light settings) on 4 vCPUs, summing to 2.6 min.", "r²SCAN single point, 3 runs (22 atoms, spin-polarised, light settings): from 29 s to 34 s (both of those: 144 k-points) on 16 vCPUs (Intel Xeon), summing to 96 s.", "r²SCAN relaxation (11 atoms, 225 k-points, 5 steps): 14 s on 16 vCPUs (Intel Xeon).", "r²SCAN single point with band energies (11 atoms, 225 k-points, bands at 115 k-points): 20 s on 16 vCPUs (Intel Xeon).", "Together these used 46 vCPU-minutes."]}}